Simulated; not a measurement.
{"formula": "KLiWBr6", "space_group": "P-31c", "property": "magnetic ground state among collinear orders", "method": {"name": "r²SCAN+U+rVV10 (U = 3 eV on W)", "program": "dft", "known_error": "On oxides and halides with a U in our tests, it told rightly whether a magnet has a net moment or is an antiferromagnet in 158 of 184, missed measured ordered moments by 0.3 μB on average, and gave an order to 10 of 11 that really have none. Its competing phases and elements may have used any of our builds. Put on one zero, their energies agreed within 0.13 meV per atom in nine of ten, but about one magnetic run in fifty ended in another state."}, "notes": ["The moments are spins alone, and a site's is that within a sphere whose radius is about 0.4 of its atom's shortest bond. That holds only a third to three quarters of a 4d or 5d ion's spin.", "The values with spin–orbit coupling rest on a further run, with no atom moved and the spins started along c. All the others leave it out.", "The magnetic orders were compared without spin–orbit coupling, which is strong on W, and can change which is lowest."], "caution": "Some of these results are doubtful; see the notes after them.", "values": {"magnetic_order": "ferromagnetic", "kind_of_order_is_decided_in_this_method": false, "net_moment_μB_per_formula_unit": 2.0, "magnetisation_T": 0.083, "site_moments_μB": {"W": 1.41}, "with_spin_orbit": {"sizes_of_spin_moments_μB": {"W": 1.36}, "net_spin_moment_μB_per_formula_unit": 1.94}, "without_it_on_the_same_k_points": {"sizes_of_spin_moments_μB": {"W": 1.41}, "net_spin_moment_μB_per_formula_unit": 2.0}, "list_of_orders": [{"order": "parallel spins", "energy_meV_per_magnetic_atom": 0}, {"order": "spins opposed in 2/3 of the W–W pairs at 6.82 Å and 1/3 at 8.02 Å", "energy_meV_per_magnetic_atom": 0.0}, {"order": "spins opposed in 2/3 of the W–W pairs at 6.82 Å and half at 8.02 Å", "energy_meV_per_magnetic_atom": 0.2}, {"order": "spins opposed in none of the W–W pairs at 6.82 Å and half at 8.02 Å", "energy_meV_per_magnetic_atom": 0.2}]}, "structure": {"cell": {"a": 6.822, "c": 13.981}, "sites": [["K", "2b", 0, 0, 0], ["Li", "2c", "1/3", "2/3", 0.25], ["W", "2d", "2/3", "1/3", 0.25], ["Br", "12i", 0.0173, 0.3714, 0.6445]], "relaxed_in": "r²SCAN+U+rVV10 (U = 3 eV on W)", "starting_structure": "a calculated one from the Alexandria database"}, "ground_state": {"method": "r²SCAN+U+rVV10", "program": "dft", "energy_above_hull_meV_per_atom": 39}, "notes_on_the_results": {"notes": ["By their coarse meshes of k-points, the list's energies can be several meV off.", "The lowest orders that were compared lie within 1 meV per magnetic atom of each other, so in this method the crystal would order only below about 10 K, if at all, unless other pairs of spins couple more strongly.", "The magnetic order is undecided, since the lowest states are too close to rank with confidence. One of them has opposed spins and no net moment, and the values are for another.", "This is the lowest state found from seven collinear starts. The list's distances and energies, per W, are from rougher runs with fewer k-points, on the structure relaxed from parallel spins. With the full k-points, and relaxed only where that promised a gain, the best other state lies 0.1 meV per W higher. The gap depends on the order: in r²SCAN+U+rVV10 and on the same k-points, another state, with opposed spins and no net moment, has a gap that is 0.26 eV wider. The list leaves out further states, from +0.3 up.", "The electrons with a U may settle in several states, and this is the lowest that a search found in this cell.", "The gap in r²SCAN+U+rVV10 may be too narrow, but a U on Mo or W can also open a gap in a crystal that is really a metal."]}}